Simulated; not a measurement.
{"formula": "Fe3Pt", "space_group": "Pm-3m", "property": "a calculation that gave no result", "of": "relaxed structure and ground state", "method": {"name": "r²SCAN-L", "program": "VASP 6.6.1", "in_general": "The crystal is relaxed with density functional theory in VASP, a plane-wave PAW code, using r²SCAN-L, a meta-GGA functional that takes the density's Laplacian in place of the orbitals' kinetic energy, with spin. DFT starts from a learned potential's guess (PET-MAD or PET-OMat) where that lies near the starting structure, and from the starting structure too where the guess goes far. A few collinear magnetic orders are tried wherever a moment survives, and the relaxation keeps the starting symmetry unless such an order lowers it. All this is at 0 K, for perfectly ordered crystals, without zero-point energy, spin–orbit coupling, a Hubbard U or long-range dispersion forces. VASP gives the energies, forces and stresses, and our own optimiser moves the atoms and the cell, with the stress corrected for the finite cutoff. With moments it converges badly in VASP at these settings. In our tests on 16 small magnets a tenth of its runs failed, and only four crystals had a result after four or more hours on 16 CPUs. Four elements that it doesn't take here converged in it to energies that seem too low by over 0.1 eV per atom, and a compound could do the same."}, "notes": ["Its times may leave out other runs that it had begun."], "structure": {"relaxed_in": null, "starting_structure": "a measured one from the Crystallography Open Database", "before_relaxation": {"space_group": "Pm-3m", "cell": {"a": 3.73}, "sites": [["Fe", "3c", 0, 0.5, 0.5], ["Pt", "1a", 0, 0, 0]]}}, "notes_on_the_results": {"notes": ["The electrons did not reach self-consistency."]}, "run_times": {"this_calculation": ["VASP, r²SCAN-L single point, 9 runs (light settings): from 55 s (4 atoms, 500 k-points) to 10 min (8 atoms, 216 k-points, spin-polarised) on 4 vCPUs, summing to 49 min.", "VASP, r²SCAN-L single point, 2 runs (spin-polarised, light settings): 8.0 min (16 atoms, 108 k-points) and 8.6 min (8 atoms, 250 k-points) on 16 vCPUs.", "The learned potential PET-OMat, finite-difference Hessian to precondition DFT's relaxation, 4 runs: from 8 s (4 atoms) to 9 s (8 atoms) on 4 vCPUs (AMD EPYC), summing to 33 s.", "VASP, r²SCAN-L relaxation (4 atoms, 500 k-points, spin-polarised, 3 steps): 20 min on 16 vCPUs (AMD EPYC).", "VASP, r²SCAN-L relaxation, with its SCF unconverged, 6 runs (spin-polarised): from 31 min (4 atoms, 2,048 k-points) to 1.8 h (8 atoms, 192 k-points) on 16 vCPUs, summing to 5.5 h.", "VASP, check of an input that wasn't run, unfinished, 5 runs: 1 to 3 s each on 16 vCPUs, summing to 11 s.", "VASP, r²SCAN-L single point, with its SCF unconverged, 4 runs (spin-polarised): from 58 min (8 atoms, 432 k-points) to 4.6 h (4 atoms, 2,048 k-points) on 16 vCPUs, summing to 8.4 h.", "Together these used 236 vCPU-hours."]}}